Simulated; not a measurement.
{"step": "C2H4* + O* → CH2CH* + OH*", "face": "Cu(111)", "about": "Part of a network of reactions for the thermal atomic layer deposition of Cu on itself. The slab was cut from the crystal at rev-vdW-DF2's lattice (a = 3.608 Å), and is 6.2 Å thick, with its lowest 50% of atoms held. In rev-vdW-DF2's tests of this slab with Cl, CO and an adatom, a finer k-mesh than the energies' moved an energy of adsorption by up to 0.02 eV (1.4%), a wider cell (where the site was the same) by 0.03 eV (2.2%), and more held layers by 0.04 eV (3.0%), where the percentages are of those energies' mean size.", "method": "Plane-wave PAW DFT in our DFT code. rev-vdW-DF2 made the structures and vibrations, from starts that learned potentials proposed, and r²SCAN+rVV10, optB88-vdW and RPBE are single points on those structures. optB88-vdW is close kin to rev-vdW-DF2, so their agreement shows little, and RPBE has no dispersion, so it binds large fragments too weakly. A star marks what is adsorbed. Each fragment is alone in its cell on a clean face, where a film that grows is crowded and rough. Energies are electronic, with no zero-point energy unless they say so. The slab is Cu64, with its lowest 32 atoms held, in a cell of 0.90 nm² by 22.5 Å, with a dipole correction. Its k-mesh is 2×2 shifted for structures and 4×4 shifted for energies, which are extrapolated from a Gaussian smearing of 0.2 eV. Each energy had a search for lower electronic states. rev-vdW-DF2's also tested for a magnet, and the other methods have spin only where it found one. Wavenumbers are with the slab held still, so by the reduced mass the stretch of a bond to one of its atoms is too low, by up to about half where that atom is much the lighter. Reactants and products are each at their lowest found, and apart, from runs that aren't among those timed here. Atoms count as bonded within 1.22 times the sum of their covalent radii plus 0.1 Å, and hollows of different stacking aren't told apart.", "search": "The learned potential PET-MAD began 18 scans and 40 guesses with the bonds half made, and refined the lowest, which it also tried at 24 other places. Another learned potential climbed from 32 copies of the lowest tops. DFT tried 3 of the lowest paths, and a lower one may exist. Moves between sites and conformers are taken to be faster than the step. One calculator jumped between all these structures, which is the likely cause of any warning on its trajectory's energy.", "known_errors": ["Against 15 barriers of small molecules on Ru, Rh, Ir and NiAl, derived from measurements (three are those of functionals that match molecular beams, one of them RPBE), the mean absolute error was 0.41 eV (46% of the mean size) in rev-vdW-DF2, 0.50 (55%) in r²SCAN+rVV10, 0.35 (39%) in optB88-vdW and 0.16 (18%) in RPBE. On average rev-vdW-DF2 put the 7 from the gas 0.56 eV (77%) too low, the 5 splittings on the surface 0.29 eV (31%) too low and the 3 recombinations 0.28 eV (22%) too high. In rev-vdW-DF2, 29 differences between them of over 0.2 eV (0.87 on average) were 58% off, and 86% had the right sign. So rev-vdW-DF2 missed our pass mark (0.2 eV and 25%, with differences under 50% off and 85% right in sign). RPBE met it. Trends between faces are barely tested. No measured case had a halogen, a precursor or a large ligand, or was on Mo or a silicide.", "A random 162 steps were searched again on PET-MAD alone, about three times as hard and from another seed. In rev-vdW-DF2 its top was over 0.1 eV lower (about 14% of a typical barrier) in 24, and that much higher in 11. Only 10 of the lower ones were converged saddles that lead to the products, and those were at most 0.5 eV lower.", "As a test of the program alone, VASP made r²SCAN+rVV10 single points on the same structures for 1099 steps of smaller fragments without spin. Its barriers differed from our DFT code's by a mean 0.004 eV (0.6% of their mean size), and by at most 0.03."], "outcome": "The top is a saddle that was converged on DFT's forces, with a negative curvature along its mode. DFT relaxations from its two sides gave the structures before and after it. Those could stop at 0.05 eV/Å, so either may be a shelf and no true minimum.", "top_above_the_reactants_eV": {"rev-vdW-DF2": 1.0, "r²SCAN+rVV10": 1.02, "optB88-vdW": 1.06, "RPBE": 1.09, "range": "0.09 eV, 9% of their mean size (0.06 eV without RPBE)"}, "reaction_energy_eV": {"rev-vdW-DF2": 0.11, "r²SCAN+rVV10": -0.02, "optB88-vdW": 0.17, "RPBE": 0.24, "range": "0.26 eV, 193% of their mean size (0.19 eV without RPBE)", "signs": "too near zero to tell"}, "rates": {"about": "By transition-state theory, at kT/h over the highest in free energy of the top and the two sides, with no tunnelling, diffusion or count of equivalent paths. Where two fragments meet, a constant is per site, and is to be multiplied by both coverages. The adsorbate's atoms vibrate harmonically on a rigid slab, with imaginary modes and those under 50 cm⁻¹ raised to that, which understates the entropy of what is loosely bound.", "°C": [200, 300, 400], "forward": {"rev-vdW-DF2_zero_point_change_to_the_top_eV": -0.16, "rev-vdW-DF2_prefactor_over_the_top_at_300_°C_per_s": "1.4e+12", "log10_rate_constant_per_s": {"rev-vdW-DF2": [3.3, 4.8, 6.0], "r²SCAN+rVV10": [3.0, 4.7, 5.8], "optB88-vdW": [2.6, 4.3, 5.5], "RPBE": [2.3, 4.0, 5.3], "range": [1.0, 0.8, 0.7], "range_without_RPBE": [0.7, 0.5, 0.5]}}, "backward": {"rev-vdW-DF2_zero_point_change_to_the_top_eV": -0.11, "rev-vdW-DF2_prefactor_over_the_top_at_300_°C_per_s": "3.9e+12", "log10_rate_constant_per_s": {"rev-vdW-DF2": [4.3, 5.7, 6.7], "r²SCAN+rVV10": [2.7, 4.5, 5.7], "optB88-vdW": [4.3, 5.8, 6.8], "RPBE": [4.7, 6.1, 7.0], "range": [2.0, 1.6, 1.3], "range_without_RPBE": [1.6, 1.3, 1.1]}}}, "in_rev-vdW-DF2": {"apart": {"C2H4*": "C to 1 Cu (×2)", "O*": "O to 3 Cu", "CH2CH*": "C to 3 Cu; C to 1 Cu", "OH*": "O to 3 Cu"}, "along_the_path": {"before": {"eV_against_the_top_on_the_structures_mesh": -1.04, "parting_C4–H5_Å": 1.09, "forming_H5–O7_Å": 2.68, "bonded": "C to 1 Cu (×2); O to 3 Cu"}, "top": {"eV_against_the_top_on_the_structures_mesh": 0.0, "parting_C4–H5_Å": 1.46, "forming_H5–O7_Å": 1.23, "bonded": "C to 1 Cu; C to 2 Cu; O to 3 Cu"}, "after": {"eV_against_the_top_on_the_structures_mesh": -0.85, "parting_C4–H5_Å": 3.76, "forming_H5–O7_Å": 0.97, "bonded": "C to 1 Cu; C to 3 Cu; O to 3 Cu"}}, "at_the_top": {"bonds_to_the_slab_Å": {"C1–Cu(s)": [2.2], "C4–Cu(s)": [2.12, 2.31], "O7–Cu(s)": [1.93, 1.96, 2.17]}, "own_bonds_Å": {"C1–H2": 1.1, "C1–H3": 1.1, "C1–C4": 1.39, "C4–H6": 1.1, "H5–O7": 1.23}, "bader_charge_e": -1.0, "bader_charges_e": {"C1": -0.13, "H2": 0.04, "H3": 0.03, "C4": -0.36, "H5": 0.43, "H6": 0.03, "O7": -1.04}, "work_function_eV": {"clean": 5.02, "with_it": 4.76}, "d_band_centre_of_the_bonded_atoms_when_clean_eV": -2.44, "largest_move_of_a_slab_atom_Å": 0.17, "wavenumbers_cm-1": "1467i 101 132 177 241 319 336 418 502 550 888 933 957 1147 1214 1231 1310 1460 2947 2969 3055", "structure_Å": "C1 0.00 0.00 2.27; H2 0.24 -0.85 2.92; H3 -1.07 0.21 2.18; C4 0.95 0.95 1.90; H5 0.22 2.19 1.69; H6 1.94 0.76 2.35; O7 -0.60 3.02 1.29; Cu(s) 0.39 -0.47 0.16; Cu(s) 1.66 1.75 0.08; Cu(s) -1.03 1.71 -0.11; Cu(s) -2.18 3.97 0.14; Cu(s) 0.44 4.04 0.03"}}, "run_times": ["a search for a fragment's poses with the learned potential PET-MAD (70 atoms): 147 s on 16 vCPUs (AMD EPYC).", "a search for a step's saddles with the learned potential PET-MAD (71 atoms): 683 s on 16 vCPUs (Intel Xeon).", "rev-vdW-DF2 search for a saddle and its ends in our DFT code, with the learned potential PET-MAD choosing the steps (71 atoms): 556 s on 16 vCPUs (AMD EPYC).", "rev-vdW-DF2 relaxation of a slab in our DFT code (64 atoms): 33 s on 16 vCPUs (AMD EPYC).", "rev-vdW-DF2 single point on a slab in our DFT code, with a search for lower electronic states, 3 runs (64 to 71 atoms): 61 to 339 s each on 16 vCPUs (AMD EPYC, Intel Xeon).", "r²SCAN+rVV10 single point on a slab in our DFT code, with a search for lower electronic states, 2 runs (64 to 71 atoms): 156 to 336 s each on 16 vCPUs (AMD EPYC).", "optB88-vdW single point on a slab in our DFT code, with a search for lower electronic states, 2 runs (64 to 71 atoms): 51 to 58 s each on 16 vCPUs (AMD EPYC).", "RPBE single point on a slab in our DFT code, with a search for lower electronic states, 2 runs (64 to 71 atoms): 42 to 80 s each on 16 vCPUs (AMD EPYC).", "searches for saddles and their ends with a learned potential, and not DFT (71 atoms): 15 s on one shared H100.", "rev-vdW-DF2 force constants of an adsorbate by finite differences in our DFT code, 2 runs (71 atoms): 290 to 660 s each on 16 vCPUs (AMD EPYC, Intel Xeon)."]}